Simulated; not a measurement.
{"formula": "Na3TmSi2O7", "space_group": "P6_3", "property": "band gap", "method": {"name": "HSE06, without phonons or spin–orbit coupling", "program": "our DFT code", "known_error": "In our tests on crystals other than halides to which it gave 4 to 6 eV, HSE06 missed 14 measured band gaps by 0.4 eV on average, nearly always too narrow, and 28 edges of absorption by as much, either way."}, "notes": ["Real 4f levels can lie within the gap, and absorb light below it.", "The remaining notes are on the crystal's structure and ground state.", "Tm is calculated as trivalent, with its 4f electrons held in the core, so their moment and levels are left out. Its PAW file is pslibrary's, regenerated with an added f projector that was set by agreement with VASP.", "Tm's empty 4f level may really lie below the conduction band, and narrow the gap."], "structure": {"cell": {"a": 9.35, "c": 13.653}, "sites": [["Na", "2a", 0, 0, 0], ["Na", "2b", "1/3", "2/3", 0.2212], ["Na", "2b", "1/3", "2/3", 0.7491], ["Na", "6c", 0.0163, 0.6853, 0.5892], ["Na", "6c", 0.014, 0.6829, 0.9123], ["Tm", "2a", 0, 0, 0.2503], ["Tm", "2b", "1/3", "2/3", 0.5185], ["Tm", "2b", "1/3", "2/3", 0.9786], ["Si", "6c", 0.0194, 0.672, 0.1413], ["Si", "6c", 0.0191, 0.6723, 0.3603], ["O", "6c", 0.0448, 0.1961, 0.6401], ["O", "6c", 0.0488, 0.1984, 0.8594], ["O", "6c", 0.1025, 0.681, 0.251], ["O", "6c", 0.1259, 0.5155, 0.8796], ["O", "6c", 0.1265, 0.5148, 0.6208], ["O", "6c", 0.1691, 0.7304, 0.4384], ["O", "6c", 0.1741, 0.7282, 0.0666]], "relaxed_in": "r²SCAN", "starting_structure": "a calculated one from the Materials Project"}, "values": {"band_gap_eV": 5.74, "gap_type": "indirect", "valence_top_at": "M", "conduction_bottom_at": "Γ", "least_direct_gap_eV": 5.79, "least_direct_gap_at": "Γ"}, "ground_state": {"method": "r²SCAN", "program": "our DFT code", "energy_above_hull_meV_per_atom": 9, "band_gap_eV": 4.64, "magnetic_order_without_4f_moments": "none"}, "run_times": {"this_property": ["Our DFT code, HSE06 single point with band energies (78 atoms, 2×2×2 k-mesh, bands at 2 k-points): 6.1 min on 32 vCPUs (AMD EPYC)."]}}